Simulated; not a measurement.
{"formula": "Sc4FeRu3", "space_group": "I4/mmm", "property": "altermagnetism and spin splitting", "method": {"name": "r²SCAN", "program": "dft", "known_error": "Its classing of a given order agreed with a second analysis for all 137 antiferromagnets in our tests, so it is as sure as the calculated order and structure."}, "notes": ["In the calculated order, spins are opposed in half of the Fe–Fe pairs at 4.54 Å and in all at 6.42 Å. The real crystal's pattern can be another.", "The remaining notes are on the crystal's structure and ground state.", "r²SCAN puts the magnetic metals Cr, Fe and Co too low in energy beside many of their compounds, so one that has been made can seem unstable, most of all where that element is among its competing phases.", "r²SCAN can give a metal moments that are too large, or that the real one lacks, and can choose the wrong order."], "caution": "The crystal's structure or ground state is in some doubt; see the notes after the results.", "values": {"is_altermagnet": false, "largest_spin_moment_within_a_sphere_μB": 2.74}, "structure": {"cell": {"a": 4.537, "c": 12.851}, "sites": [["Sc", "8g", 0, 0.5, 0.1284], ["Fe", "2a", 0, 0, 0], ["Ru", "2b", 0, 0, 0.5], ["Ru", "4e", 0, 0, 0.2473]], "relaxed_in": "r²SCAN", "starting_structure": "a calculated one from the Alexandria database"}, "ground_state": {"method": "r²SCAN", "program": "dft", "energy_above_hull_meV_per_atom": 61, "magnetic_order": "antiferromagnetic"}, "notes_on_the_results": {"notes": ["It isn't an altermagnet, since a translation takes one spin's atoms to the other's, which makes the two spins' bands the same at every k-point. None of the orders that were searched is one.", "The remaining notes are on the crystal's structure and ground state.", "In its magnetic order, a distortion strains the crystal by up to 0.8% and shifts atoms by up to 0.02 Å, which is averaged out in the structure that is given."]}}